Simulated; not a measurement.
{"formula": "IrSeBr", "space_group": "P3m1", "property": "relaxed structure and formation energy", "method": {"name": "r²SCAN+rVV10", "program": "our DFT code", "known_error": "On layered crystals in our tests, it missed measured formation enthalpies by 0.08 eV per atom and volumes by 1.9% on average. Its competing phases and elements may have used any of our builds. Put on one zero, their energies agreed within 0.13 meV per atom in nine of ten, but about one magnetic run in fifty ended in another state."}, "notes": ["The values with spin–orbit coupling rest on a further run, with no atom moved. All the others leave it out. In our tests on six compounds, our DFT code and VASP differed by 0.01 eV per atom on average in the coupling's effect on the formation energy.", "The hull is built from a list of measured and predicted phases of these elements, in the same method. Most of those were relaxed by a learned potential and then loosely by DFT, which in a few left the potential's cell as it was.", "In our tests the cohesive energies of 22 transition metals missed by 0.4 eV per atom on average, and a compound carries its elements' errors in proportion.", "The formation energy is relative to fcc Ir, trigonal Se and solid Br₂.", "Our list of phases has no other structure of this formula, so none was compared.", "In our tests on compounds of Rh, Ir, Pd, Pt or Au with oxygen or a halogen, the gap in r²SCAN+rVV10 was typically 30 to 50% narrower than HSE06's, which may itself be too wide.", "With spin–orbit coupling a gap in r²SCAN+rVV10 is usually too narrow, so it needn't be nearer the real one than the gap without."], "structure": {"cell": {"a": 3.626, "c": 5.955}, "sites": [["Ir", "1a", 0, 0, 0], ["Se", "1b", "1/3", "2/3", 0.2079], ["Br", "1c", "2/3", "1/3", 0.7334]], "relaxed_in": "r²SCAN+rVV10", "before_relaxation": {"source": "a calculated one from the Alexandria database", "space_group": "Cm", "cell": {"a": 6.353, "b": 3.672, "c": 6.715, "beta": 97.51}, "sites": [["Ir", "2a", 0, 0, 0], ["Se", "2a", 0.3077, 0, 0.814], ["Br", "2a", 0.6993, 0, 0.2388]]}}, "values": {"formation_energy_eV_per_atom": -0.334, "energy_above_hull_meV_per_atom": 54, "cohesive_energy_eV_per_atom": 4.26, "band_gap_eV": 1.39, "gap_is_direct": false, "least_direct_gap_eV": 1.58, "density_g_per_cm3": 8.6, "volume_Å3_per_atom": 22.59, "magnetic_order": "none", "formation_energy_with_spin_orbit_eV_per_atom": -0.319, "band_gap_with_spin_orbit_eV": 1.07, "least_direct_gap_with_spin_orbit_eV": 1.2, "dimensions_of_bonding": 2, "is_polar": true, "nearest_neighbours_Å": {"Ir–Se": 2.43, "Ir–Br": 2.63}, "neighbours": {"Ir": "3 Se at 2.43 Å and 3 Br at 2.63 Å [IrSe₃Br₃ octahedron, angles 87 to 96°]", "Se": "3 Ir at 2.43 Å", "Br": "3 Ir at 2.63 Å"}, "shortest_distances_of_other_pairs_Å": {"Ir–Ir": 3.63}, "lowest_mixture_of_other_formulas": [{"formula": "IrSe2Br", "space_group": "Pca2_1", "share_of_atoms": 0.667, "formation_energy_eV_per_atom": -0.453, "structure_is_from": "our own calculations"}, {"formula": "IrBr3", "space_group": "C2/m", "share_of_atoms": 0.222, "formation_energy_eV_per_atom": -0.386, "structure_is_from": "the Materials Project"}, {"formula": "Ir", "share_of_atoms": 0.111}], "energy_above_that_mixture_meV_per_atom": 54}, "notes_on_the_results": {"notes": ["DFT reaches this structure both by itself and after a learned potential has taken the relaxation's first steps. No distortion of lower symmetry was looked for, except any that an order of spins or orbitals brings, so the crystal may be unstable against one.", "The crystal's relaxation began in space group Cm with 3 atoms in the primitive cell, and ended within 0.03 Å of the higher symmetry of space group P3m1.", "Through its 3 Se and 3 Br, Ir shares edges with 6 Ir.", "The strongest bonds, judged by their lengths, form layers, and the shortest contact between those is Se–Br at 3.76 Å.", "No moments survive from a start with parallel spins.", "The band gap is indirect, from a point near k = (0, 0.18, 0.37) to K. The least direct gap lies at a point near k = (0.01, 0.24, 0.34). Here k is in the reciprocal axes of the conventional cell."]}, "run_times": {"relaxation_and_ground_state": ["The learned potential PET-MAD, first guess at the structure, which DFT may not use (3 atoms): 8 s on 4 vCPUs (AMD EPYC).", "Our DFT code, r²SCAN+rVV10 single point, 3 runs (3 atoms): from 6 s (144 k-points) to 10 s (120 k-points, spin-polarised) on 4 vCPUs (Intel Xeon), summing to 25 s.", "Our DFT code, r²SCAN+rVV10 relaxation, 4 runs (3 atoms): from 10 s (96 k-points, 5 steps) to 15 s (120 k-points, 8 steps) on 4 vCPUs (Intel Xeon), summing to 50 s.", "Our DFT code, r²SCAN+rVV10 relaxation (3 atoms, 600 k-points, 6 steps): 16 s on 16 vCPUs (Intel Xeon).", "Our DFT code, r²SCAN+rVV10 single point with band energies, 3 runs (3 atoms, 196 k-points): from 7 s (bands at 38 k-points) to 10 s (bands at 119 k-points) on 4 vCPUs (Intel Xeon), summing to 26 s.", "Our DFT code, r²SCAN+rVV10+SOC single point with band energies, 2 runs (3 atoms, 144 k-points): 13 s (bands at 13 k-points) and 13 s (with a search for the band edges over many further k-points) on 4 vCPUs (Intel Xeon).", "Together these used 13 vCPU-minutes."]}}